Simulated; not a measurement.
{"formula": "GdPtSi", "space_group": "I4_1md", "property": "magnetic ground state among collinear orders", "method": {"name": "r²SCAN", "program": "dft", "known_error": "On compounds whose moments are Gd's in our tests, it told rightly whether a magnet has a net moment or is an antiferromagnet in 74 of 88, and gave a net moment to 14 of the 68 antiferromagnets. Its competing phases and elements may have used one too. Put on one zero, their energies agreed within 0.13 meV per atom in nine of ten, but about one magnetic run in fifty ended in another state."}, "notes": ["The moments are spins alone, and a site's is that within a sphere whose radius is about 0.4 of its atom's shortest bond.", "The values with spin–orbit coupling rest on a further run, with no atom moved and the spins started along c. All the others leave it out.", "r²SCAN can choose the wrong magnetic order in a metal."], "caution": "Some of these results are doubtful; see the notes after them.", "structure": {"cell": {"a": 4.134, "c": 14.327}, "sites": [["Gd", "4a", 0, 0, 0], ["Pt", "4a", 0, 0, 0.4139], ["Si", "4a", 0, 0, 0.581]], "relaxed_in": "r²SCAN", "starting_structure": "a calculated one from the Materials Project"}, "values": {"magnetic_order": "antiferromagnetic", "kind_of_order_is_decided_in_this_method": false, "net_moment_μB_per_formula_unit": 0.0, "site_moments_μB": {"Gd": [7.09, -7.09]}, "with_spin_orbit": {"sizes_of_spin_moments_μB": {"Gd": 7.06}}, "without_it_on_the_same_k_points": {"sizes_of_spin_moments_μB": {"Gd": 7.09}}, "list_of_orders": [{"order": "the ground state's order (spins opposed in half of the Gd–Gd pairs at 4.13 Å)", "energy_meV_per_magnetic_atom": -2.9}, {"order": "spins opposed in 5/8 of the Gd–Gd pairs at 4.13 Å", "energy_meV_per_magnetic_atom": -1.8}, {"order": "spins opposed in 3/8 of the Gd–Gd pairs at 4.13 Å", "energy_meV_per_magnetic_atom": -0.3}, {"order": "parallel spins", "energy_meV_per_magnetic_atom": 0}]}, "ground_state": {"method": "r²SCAN", "program": "dft", "energy_above_hull_meV_per_atom": 0}, "notes_on_the_results": {"notes": ["By their coarse meshes of k-points, the list's energies can be several meV off.", "The magnetic order is undecided, since the lowest states are too close to rank with confidence. One of them has a net moment of 7.2 μB per formula unit, and the values are for another. Spins are opposed in half of the Gd–Gd pairs at 4.13 Å and in 2/3 at 5.85 Å.", "This is the lowest state found from eight collinear starts. The list's distances and energies, per Gd, are from rougher runs with fewer k-points, on the structure relaxed from parallel spins. With the full k-points, and relaxed only where that promised a gain, this state lies 1.4 meV per Gd below parallel spins. Relaxing this order promised next to no gain, so its structure is the one to which the parallel start relaxed. The list leaves out further states, from +0.6 up."]}}